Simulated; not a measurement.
{"formula": "Ba2(O2)F2", "space_group": "C2/m", "property": "large polarons", "method": {"name": "r²SCAN, by Fröhlich's model and Feynman's solution of it, from the band masses, the Born charges and the vibrations at Γ", "program": "dft", "known_error": "In our tests on six simple semiconductors and halides, the electrons' coupling lay within 20% of the value that follows from measurements in five (listed by Devreese, arXiv:cond-mat/0004497) and was half of it in CuCl (whose measured phonon we took from memory), and holes, edges of d or f bands and compounds of Pb, Bi or Po weren't tested."}, "notes": ["Masses are in electron masses, at the polar phonons' energy from each band edge, and α is the Fröhlich coupling. The model leaves out short-range forces, which can trap a carrier whatever its α.", "Here k is in the reciprocal vectors of the cell that is given.", "The remaining notes are on the crystal's structure and ground state.", "The gap in r²SCAN is typically 20 to 30% too narrow, by our tests."], "caution": "Some of these results are doubtful; see the notes after them.", "structure": {"cell": {"a": 6.903, "b": 4.712, "c": 6.966, "beta": 93.76}, "sites": [["Ba", "4i", 0.1976, 0, 0.7599], ["O", "4g", 0, 0.342, 0], ["F", "4i", 0.1824, 0, 0.3742]], "relaxed_in": "r²SCAN", "starting_structure": "a calculated one from the Open Quantum Materials Database"}, "values": {"electron_frohlich_coupling": 5.35, "electron_polaron_binding_meV": 245, "electron_polaron_mass_m_e": null, "hole_frohlich_coupling": 13.0, "hole_polaron_binding_meV": null, "hole_polaron_mass_m_e": null, "mean_longitudinal_polar_phonon_meV": 42}, "ground_state": {"method": "r²SCAN", "program": "dft", "energy_above_hull_meV_per_atom": 43, "magnetic_order": "none"}, "notes_on_the_results": {"notes": ["ε∞ is 2.70 and ε₀ is 8.55, and 1/ε∞ − 1/ε₀, as a mean over directions, is 0.254. The longitudinal polar modes that screen most lie between 38 and 46 meV.", "Electrons, at a point near k = (0, 0.54, 0): the conductivity mass is 1.1, and α uses ⟨√m⟩² = 1.4. Summed over the polar modes, α is 5.35, and with a mean phonon of 42 meV the length √(ħ/2mω) is 8.1 Å. The polaron is bound by 245 meV, and its mass is 11. With the band's anisotropy, the coupling is taken to add to the polaron's mass as α = 6.43 would in a round band. By direction and band, the masses run from about 0.69 to 6.7 or more, so one mass stands for them only roughly. The polaron's mass counts as no value, since at so strong a coupling it rises steeply with any error in α, and the carrier may trap itself.", "Holes, at a point near k = (0, 0.61, 0): the conductivity mass is 6.1, and α uses ⟨√m⟩² = 8.0. Summed over the polar modes, α is 13.00, and with a mean phonon of 42 meV the length √(ħ/2mω) is 3.4 Å. The polaron is bound by 877 meV, and its mass is 7400. With the band's anisotropy, the coupling is taken to add to the polaron's mass as α = 16.49 would in a round band. By direction and band, the masses run from about 3.0 to 41 or more, so one mass stands for them only roughly. The polaron's binding and mass count as no value, since so strongly coupled a carrier may well trap itself and hop, which a large polaron's model doesn't describe.", "The remaining notes are on the crystal's structure and ground state.", "Another structure of this formula, one from OQMD in space group C2/m too but with its atoms arranged differently, lies 25 meV per atom below the crystal."]}, "run_times": {"this_property": ["r²SCAN DFPT Γ-point phonons, permittivity and Born charges with their ground state (6 atoms, 96 k-points, further k-points of its own for the field's response): 8 s on 16 vCPUs (AMD EPYC).", "r²SCAN single point with band energies, 3 runs (6 atoms, 96 k-points): from 6 s (bands at 1 k-point) to 12 s (bands at 197 k-points) on 4 vCPUs (AMD EPYC), summing to 30 s.", "Together these used 4.1 vCPU-minutes."]}}